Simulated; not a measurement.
{"formula": "CaMgSi2O6", "space_group": "C2/c", "property": "Bader charges", "method": {"name": "r²SCAN, with Bader's analysis of the density", "program": "our DFT code", "known_error": "In our tests on over 100 crystals, our DFT code's and VASP's mean charges of an element differed by 0.01 e in the median, and by about 0.3 e at most, in perchlorates, where our DFT code's match a calculation with all the electrons."}, "notes": ["A Bader charge is not an oxidation state: in a salt it's usually smaller, and in an alloy it also counts how the atoms share the space.", "Our own script averages the atoms' charges, and gives any maximum of the density on a bond between two like atoms of a non-metal or metalloid to those atoms.", "The remaining notes are on the crystal's structure and ground state.", "A crystal with this formula and space group has been made, but this one began from another, predicted structure, and needn't have the same arrangement of atoms.", "The gap in r²SCAN is typically 20 to 30% too narrow, by our tests."], "caution": "The crystal's structure or ground state is in some doubt; see the notes after the results.", "structure": {"cell": {"a": 10.012, "b": 9.7, "c": 5.506, "beta": 110.85}, "sites": [["Ca", "4e", 0, 0.107, 0.25], ["Mg", "4e", 0, 0.7601, 0.25], ["Si", "8f", 0.1996, 0.417, 0.1986], ["O", "8f", 0.1142, 0.2751, 0.1115], ["O", "8f", 0.1272, 0.096, 0.6861], ["O", "8f", 0.1547, 0.4883, 0.4313]], "relaxed_in": "r²SCAN", "starting_structure": "a calculated one from the Open Quantum Materials Database"}, "values": {"mean_charges_e": {"Ca": 1.61, "Mg": 1.76, "Si": 3.33, "O": -1.67}, "mean_basin_volumes_Å3": {"Ca": 11.5, "Mg": 5.5, "Si": 2.8, "O": 17.1}}, "ground_state": {"method": "r²SCAN", "program": "our DFT code", "energy_above_hull_meV_per_atom": 80, "magnetic_order": "none"}, "notes_on_the_results": {"notes": ["The remaining notes are on the crystal's structure and ground state.", "The crystal's relaxation moved far from the starting structure.", "The crystal lies 80 meV per atom above another structure of this formula, a measured one (COD 1000007) in space group C2/c too but with its atoms arranged differently."]}, "run_times": {"this_property": ["Our DFT code, r²SCAN single point with Bader charges (20 atoms, 168 k-points): 11 s on 16 vCPUs (AMD EPYC)."]}}